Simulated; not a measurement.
{"material": "AlN with Sc on 50% of the cation sites, as a (0001) film at -3% biaxial strain", "series": ["AlN with n Sc on cation sites, in a cell of 48 formula units, as a film at -3% strain: the number n changes", "AlN with 24 Sc on cation sites, in a cell of 48 formula units, as a film: the strain changes"], "method": "Plane-wave PAW DFT in our DFT code, with static nuclei, in a neutral periodic cell of 48 formula units, Al24Sc24N48. Structures were searched with the learned potential PET-MAD, which also proposed the steps, and relaxed on r²SCAN+rVV10's forces at the k-point (¼, ¼, ¼). Values in r²SCAN, PBEsol and LDA are each relaxed again in that functional, on its own lattice, and HSE06's are single points on the r²SCAN+rVV10 structures. Energies, gaps and charges are taken on four k-points that include Γ, after a search for lower electronic states, which also tries spin in the main method, and in the others if the gap is narrow. A gap is between the last filled and the first empty level there, a defect's included. The smooth cutoff is centred at 570 eV, or 510 eV in HSE06. The film is a bulk cell with no surfaces, whose plane is held at this strain from the same composition's stress-free wurtzite phase (positive is tensile). Its height is free. The cations are in one fixed quasi-random arrangement. Coordinations are Hoppe's effective ones, with their weighted bond lengths. The layered structure is the wurtzite's own cell, relaxed with each column's mean buckling held at zero, so it needn't be a minimum. Two cells' levels are lined up by the mean electrostatic potential at their N atoms. There is no vibrational, surface or interface energy.", "known_errors": ["The checks against measurements give mean differences, for r²SCAN+rVV10 unless another method is named. Our marks were set beforehand. A value's is in brackets, and changes between compositions or stresses have to be within 50% of their size, with 80% going the right way.", "The lattice constant a, against AlScN and GaScN films: 0.8% off on 13 values (mark 1%); the changes are 31% off; 9 of 9 go the right way. This met our marks.", "The ratio c/a, against AlScN, AlBN, GaScN and ZnMgO films: 0.9% off on 20 values (mark 1.5%); the changes are 33% off; 12 of 12 go the right way. This met our marks.", "The HSE06 gap, against AlScN, AlBN, AlYN and ZnMgO films: 12% off on 13 values (mark 10%); the changes are 39% off; 7 of 8 go the right way. This missed our marks.", "The dopant's share past which rock salt is lower than wurtzite, against where it first appears in films: 33% off on 4 values (mark 25%). This missed our marks. It's 49% against 35 to 40% in AlScN, 37% against 58% in ZnMgO, and 19% against 30% in AlCrN.", "Other dopants weren't checked, nor the effects of vacancies or strain.", "VASP's r²SCAN+rVV10 differs by 1% on 7 energies (of 339 meV per formula unit on average).", "In undoped crystals, on 33 energies (of 350 meV per formula unit on average), the differences from the RPA are 3% for r²SCAN+rVV10, 5% for r²SCAN, 9% for PBEsol, 6% for LDA and 4% for HSE06.", "A doped cell's stress-free phases are searched twice, the second time harder. So a lower form may remain.", "Another quasi-random arrangement of the dopants changed 36 energies between phases by 5% on average, and 27 meV per formula unit at most."], "doubts": ["Some of these results are doubtful; see the notes after them."], "energy_over_the_wurtzite_phase_meV_per_formula_unit": {"layered hexagonal (held flat)": {"r²SCAN+rVV10": 249.3, "r²SCAN": 284.5, "HSE06": 250.6, "methods_agree_on_the_sign": "yes among these, but the wurtzite phase isn't kept in PBEsol and LDA"}}, "lowest_of_these": {"r²SCAN+rVV10": "wurtzite", "r²SCAN": "wurtzite", "HSE06": "wurtzite"}, "changes": {"from": "AlN with Sc on 50% of the cation sites, as a (0001) film at 0% biaxial strain", "the layered hexagonal (held flat) phase's energy over the wurtzite phase's, in meV per formula unit": {"r²SCAN+rVV10": 172.4, "r²SCAN": 183.9, "HSE06": 173.5, "methods_agree_on_the_sign": "yes among these, but the wurtzite phase isn't kept in PBEsol and LDA", "note": "The other case's record lists a doubt on this."}, "the wurtzite phase's gap, in eV": {"r²SCAN+rVV10": 0.83, "r²SCAN": 0.6, "HSE06": 0.92, "methods_agree_on_the_sign": "yes among these, but the wurtzite phase isn't kept in PBEsol and LDA", "note": "The other case's record lists a doubt on this."}, "the wurtzite phase's last filled and first empty levels, in eV": {"HSE06": [-0.6, 0.32]}}, "phases": {"wurtzite": {"search": "PET-MAD relaxed 17 starts, of which 17 kept this phase, and r²SCAN+rVV10 refined 1.", "r²SCAN+rVV10": {"a_A": 3.283, "c_A": 5.102, "c_over_a": 1.554, "mean_u": 0.3929, "least_and_most_buckling_of_a_column_A": [0.41, 0.67], "volume_per_cation_site_A3": 23.81, "by_element": {"Al": {"coordination": 4.0, "bond_A": 1.9, "bader_charge_e": 2.49}, "Sc": {"coordination": 4.0, "bond_A": 2.068, "bader_charge_e": 1.87}, "N": {"coordination": 3.8, "bond_A": 1.965, "bader_charge_e": -2.18}}, "mean_stress_in_the_plane_GPa": -5.5}, "r²SCAN": {"a_A": 3.275, "c_A": 5.144}, "gap_eV": {"r²SCAN+rVV10": 3.61, "r²SCAN": 3.64, "HSE06": 4.52}}, "layered hexagonal (held flat)": {"r²SCAN+rVV10": {"a_A": 3.283, "c_A": 4.571, "c_over_a": 1.392, "mean_u": 0.5, "least_and_most_buckling_of_a_column_A": [0.0, 0.0], "volume_per_cation_site_A3": 21.33, "by_element": {"Al": {"coordination": 3.4, "bond_A": 1.837, "bader_charge_e": 2.51}, "Sc": {"coordination": 4.2, "bond_A": 2.038, "bader_charge_e": 1.85}, "N": {"coordination": 3.5, "bond_A": 1.919, "bader_charge_e": -2.18}}, "mean_stress_in_the_plane_GPa": -32.5}, "r²SCAN": {"a_A": 3.275, "c_A": 4.608}, "gap_eV": {"r²SCAN+rVV10": 1.31, "r²SCAN": 1.36, "HSE06": 2.02}, "last_filled_and_first_empty_levels'_shifts_from_the_wurtzite_phase_eV": {"HSE06": [1.53, -0.97]}}}, "r²SCAN+rVV10_structure_of_the_wurtzite_phase": {"cell_A": [[9.849, 0.0, 0.0], [0.0, 11.373, 0.0], [0.0, 0.0, 10.204]], "fractional_positions": {"Al": "0.9946 0.0069 0.0018; 0.1640 0.2432 0.9972; 0.9954 0.0094 0.5042; 0.1525 0.2532 0.5063; 0.9945 0.1735 0.7535; 0.1568 0.4105 0.7524; 0.9927 0.6636 0.2608; 0.9902 0.4933 0.5110; 0.9935 0.6592 0.7455; 0.3366 0.1768 0.2617; 0.5049 0.4126 0.2599; 0.5114 0.2515 0.5038; 0.5112 0.9213 0.2579; 0.5068 0.9215 0.7494; 0.8337 0.2507 0.9929; 0.6726 0.0045 0.5060; 0.8337 0.2500 0.5119; 0.6728 0.1674 0.7488; 0.8304 0.4137 0.7497; 0.6672 0.4939 0.9987; 0.8328 0.9130 0.2628; 0.6774 0.4975 0.5065; 0.8330 0.7409 0.5032; 0.6781 0.6607 0.7551", "Sc": "0.9966 0.1660 0.2462; 0.1586 0.4119 0.2460; 0.9922 0.4951 0.9861; 0.1588 0.7497 0.0045; 0.1602 0.9233 0.2437; 0.1523 0.7521 0.4935; 0.1638 0.9224 0.7527; 0.3390 0.0087 0.0097; 0.5025 0.2527 0.9973; 0.3383 0.0062 0.4834; 0.3314 0.1694 0.7340; 0.5065 0.4180 0.7400; 0.3333 0.4926 0.0022; 0.5040 0.7510 0.9844; 0.3369 0.6689 0.2565; 0.3288 0.4874 0.4919; 0.5148 0.7533 0.5091; 0.3277 0.6646 0.7402; 0.6785 0.0011 0.9960; 0.6673 0.1641 0.2533; 0.8277 0.4182 0.2525; 0.8401 0.7523 0.9991; 0.6673 0.6665 0.2450; 0.8368 0.9156 0.7319", "N": "0.9786 0.9963 0.1877; 0.1779 0.2376 0.1841; 0.9928 0.1694 0.4511; 0.1418 0.4098 0.4477; 0.0015 0.0196 0.6877; 0.1473 0.2556 0.6908; 0.9978 0.1683 0.9446; 0.1632 0.4000 0.9412; 0.9931 0.5122 0.1886; 0.1533 0.7438 0.2151; 0.9835 0.6513 0.4467; 0.1504 0.9297 0.4462; 0.9959 0.4949 0.7022; 0.1470 0.7482 0.6977; 0.9993 0.6644 0.9279; 0.1589 0.9286 0.9654; 0.3517 0.0125 0.2231; 0.4926 0.2552 0.2044; 0.3313 0.1917 0.4540; 0.5216 0.4114 0.4501; 0.3451 0.9910 0.6894; 0.5163 0.2448 0.6894; 0.3244 0.1740 0.9362; 0.5094 0.4222 0.9397; 0.3430 0.4915 0.2163; 0.4995 0.7666 0.1941; 0.3364 0.6683 0.4642; 0.5216 0.9238 0.4423; 0.3165 0.4876 0.6965; 0.5192 0.7535 0.7159; 0.3281 0.6640 0.9469; 0.5037 0.9247 0.9331; 0.6741 0.9884 0.2018; 0.8310 0.2528 0.1778; 0.6737 0.1666 0.4568; 0.8327 0.4101 0.4590; 0.6604 0.0079 0.6926; 0.8327 0.2513 0.6981; 0.6785 0.1716 0.9358; 0.8177 0.4073 0.9362; 0.6521 0.4932 0.1845; 0.8449 0.7557 0.2057; 0.6787 0.6558 0.4473; 0.8357 0.9143 0.4583; 0.6822 0.5057 0.6905; 0.8342 0.7352 0.6896; 0.6762 0.6518 0.9434; 0.8503 0.9217 0.9322"}}, "notes_on_the_results": {"doubts": ["In PBEsol the stress-free wurtzite phase wasn't kept, so it has no film.", "In LDA the stress-free wurtzite phase wasn't kept, so it has no film."]}, "run_times": ["one phase's search with PET-MAD, and its r²SCAN+rVV10 relaxations in our DFT code (96 atoms): 191 s on 4 vCPUs (AMD EPYC).", "one phase's search with PET-MAD, and its r²SCAN+rVV10 relaxations in our DFT code (96 atoms): 192 s on 8 vCPUs (AMD EPYC).", "one phase's r²SCAN+rVV10 relaxations in our DFT code as a clamped film, with starts and steps from PET-MAD (96 atoms): 220 s on 4 vCPUs (AMD EPYC).", "one route's r²SCAN+rVV10 relaxations and elastic bands in our DFT code, with starts and steps from PET-MAD (96 atoms): 916 s on 8 vCPUs (AMD EPYC).", "r²SCAN+rVV10 single points in our DFT code, with a search for lower electronic states and Bader charges (96 atoms): 342 s on 16 vCPUs (AMD EPYC).", "the phases, bands and saddle relaxed again in r²SCAN, in our DFT code, with steps from PET-MAD (96 atoms): 667 s on 8 vCPUs (AMD EPYC).", "r²SCAN single points in our DFT code, with a search for lower electronic states (96 atoms): 148 s on 16 vCPUs (AMD EPYC).", "the phases, bands and saddle relaxed again in PBEsol, in our DFT code, with steps from PET-MAD (96 atoms): 116 s on 8 vCPUs (AMD EPYC).", "the phases, bands and saddle relaxed again in LDA, in our DFT code, with steps from PET-MAD (96 atoms): 109 s on 8 vCPUs (AMD EPYC).", "HSE06 single points in our DFT code, with a search for lower electronic states (96 atoms): 65 s on one H200."]}